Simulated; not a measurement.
{"step": "H2* → 2 H*", "covered_by": "Cl*, 6 in the cell, or 5.3 a nm²", "face": "Mo(110)", "about": "Part of a network of reactions for the thermal atomic layer deposition of Mo on itself. The slab was cut from the crystal at rev-vdW-DF2's lattice (a = 3.149 Å), and is 6.7 Å thick, with its lowest 50% of atoms held. In rev-vdW-DF2's tests of this slab with Cl, CO and an adatom, a finer k-mesh than the energies' moved an energy of adsorption by up to 0.03 eV (1.5%), a wider cell (where the site was the same) by 0.02 eV (0.8%), and more held layers by 0.02 eV (0.9%), where the percentages are of those energies' mean size. ", "method": "Plane-wave PAW DFT in our DFT code. rev-vdW-DF2 made the structures and vibrations, from starts that learned potentials proposed, and r²SCAN+rVV10, optB88-vdW and RPBE are single points on those structures. optB88-vdW is close kin to rev-vdW-DF2, so their agreement shows little. RPBE has no dispersion, so it binds large fragments too weakly, to the slab and to each other. A star marks what is adsorbed. Energies are electronic, with no zero-point energy unless they say so. PET-MAD ran with D3 dispersion. The slab is Mo64, with its lowest 32 atoms held, in a cell of 1.12 nm² by 22.5 Å, with a dipole correction. Its k-mesh is 2×2 shifted for structures and 3×3 for energies, which are extrapolated from a Gaussian smearing of 0.2 eV. Each energy had a search for lower electronic states. rev-vdW-DF2's also tested for a magnet, and the other methods have spin only where it found one. In a bond or a structure the slab's atoms are marked (s) and the layer's (l), and z is from the slab's highest atom under the layer alone. Atoms count as bonded within 1.22 times the sum of their covalent radii plus 0.1 Å, and hollows of different stacking aren't told apart. Wavenumbers are with the slab held still, so by the reduced mass the stretch of a bond to one of its atoms is too low, by up to about half where that atom is much the lighter. The layer is held still too, so the stretch of a heavy atom's bond to one of its light atoms can be several times too low. The layer's copies are spectators, and whatever the equation names is added to them. Every structure has that same count, which stay whole on the slab but are arranged anew, and its energy is taken against the layer alone, as its own search arranged it, which needn't be the lowest way. What is added can squeeze the spectators into the rest of a small cell, which can cost more than on a wide face at this coverage. Only a metal atom that is added, bare or in a complex, may bond to spectators, and not if one of its ligands is their like. Any other bond to one counts as another species, and so as another step. Whether such a layer would form, or last at a process's temperature, isn't tested here. Each reactant and product is at its lowest found, in a cell of its own with the whole layer. But H2* was sought by landing the free molecule, so a lower form may lie behind a barrier. A path may pass through such a form, and the values still count from the given one.", "the_layer_alone_in_rev-vdW-DF2": {"copies_by_their_bonds": {"Cl to 3 Mo": 6}}, "search": "The learned potential PET-MAD began 18 scans and 40 guesses with the bonds half made, tried tops in 112 further arrangements of the spectators, and refined the lowest. DFT tried 3 of its lowest paths, and a lower one may exist. Moves between sites, of the spectators too, are taken to be faster than the step.", "known_errors": ["Against 15 barriers of small molecules on Ru, Rh, Ir and NiAl, derived from measurements (three are those of functionals that match molecular beams, one of them RPBE), the mean absolute error was 0.41 eV (46% of the mean size) in rev-vdW-DF2, 0.50 (55%) in r²SCAN+rVV10, 0.35 (39%) in optB88-vdW and 0.16 (18%) in RPBE. On average rev-vdW-DF2 put the 7 from the gas 0.56 eV (77%) too low, the 5 splittings on the surface 0.29 eV (31%) too low and the 3 recombinations 0.28 eV (22%) too high. In rev-vdW-DF2, 29 differences between them of over 0.2 eV (0.87 on average) were 58% off, and 86% had the right sign. So rev-vdW-DF2 missed our pass mark (0.2 eV and 25%, with differences under 50% off and 85% right in sign). RPBE met it. Trends between faces are barely tested. No measured case had a halogen, a precursor or a large ligand, or was on Mo or a silicide.", "That check is of clean faces. Among spectators only two values were checked, water's binding among O on Ru and CO's barrier to burning among O on Rh (with 0.44 of a layer, against the measured 0.5), and the mean absolute error was 0.18 eV (20% of the mean size) in rev-vdW-DF2, 0.33 (37%) in r²SCAN+rVV10, 0.18 (21%) in optB88-vdW and 0.27 (30%) in RPBE. These are too few for a pass.", "A lower arrangement may exist. A fragment that is no step's reactant has seldom had such a start.", "Of 161 random states and tops on covered faces, a search twice as long from another seed found one lower by over 0.1 eV for 29 (18%), by 1.12 eV at most, and only a higher one for 25. It found one for 1 of the 2 that had none.", "In 14 random cases with no spin in the narrower cells, VASP's r²SCAN+rVV10 gave the saddles' heights over their two ends within 0.008 eV of this program's on average (1.0% of their mean size), and 0.04 eV at worst."], "outcome": "The top is a saddle that was converged on DFT's forces, with a negative curvature along its mode. DFT relaxations from its two sides gave the structures before and after it. Those could stop at 0.05 eV/Å, so either may be a shelf and no true minimum.", "top_above_the_reactants_eV": {"covered": {"rev-vdW-DF2": 0.06, "r²SCAN+rVV10": 0.03, "optB88-vdW": 0.1, "RPBE": 0.09, "range": "0.07 eV, of values near zero (0.07 eV without RPBE)"}, "clean": {"rev-vdW-DF2": 0.07, "r²SCAN+rVV10": 0.05, "optB88-vdW": 0.09, "RPBE": 0.07}}, "top_above_the_free_molecule_eV": {"covered": {"rev-vdW-DF2": -0.08, "r²SCAN+rVV10": -0.21, "optB88-vdW": -0.01, "RPBE": 0.22, "range": "0.43 eV, 331% of their mean size (0.20 eV without RPBE)", "signs": "differ, but only by RPBE's"}, "clean": {"rev-vdW-DF2": -0.33, "r²SCAN+rVV10": -0.45, "optB88-vdW": -0.27, "RPBE": -0.14}}, "top_above_the_products_eV": {"covered": {"rev-vdW-DF2": 1.07, "r²SCAN+rVV10": 1.15, "optB88-vdW": 1.05, "RPBE": 1.08, "range": "0.10 eV, 9% of their mean size (0.10 eV without RPBE)"}, "clean": {"rev-vdW-DF2": 1.08, "r²SCAN+rVV10": 1.18, "optB88-vdW": 1.08, "RPBE": 1.02}}, "reaction_energy_eV": {"covered": {"rev-vdW-DF2": -1.01, "r²SCAN+rVV10": -1.12, "optB88-vdW": -0.95, "RPBE": -0.99, "range": "0.17 eV, 17% of their mean size (0.17 eV without RPBE)", "signs": "agree"}, "clean": {"rev-vdW-DF2": -1.01, "r²SCAN+rVV10": -1.13, "optB88-vdW": -0.99, "RPBE": -0.95}}, "rise_of_the_top_from_the_clean_face_eV": {"rev-vdW-DF2": 0.25, "r²SCAN+rVV10": 0.24, "optB88-vdW": 0.25, "RPBE": 0.36, "range": "0.12 eV, 44% of their mean size (0.01 eV without RPBE)", "signs": "agree"}, "entrance": "PET-MAD pressed the molecule through the layer onto the slab and lifted it off in several ways, and DFT relaxed only the highest point of the lowest one or two, with the height of its centre held and springs that keep its bonds from stretching far, which can raise it. A point whose layer then moved by over 0.8 Å is passed over, so the easiest way in may be lower. It lay 3.6 Å from the slab, and at 0.15 eV against the free molecule in rev-vdW-DF2. It was still 1.6 Å above the layer there, so that energy probably comes from bending the molecule or rearranging the layer, which weren't told apart. It may be a real cost of getting ready to bind, or may be the search's.", "rates": {"about": "By transition-state theory, at kT/h over the highest in free energy of the top and the two sides, with no tunnelling, diffusion or count of equivalent paths. Where two fragments meet, a constant is per site, and is to be multiplied by both coverages. The adsorbate's atoms vibrate harmonically on a rigid slab, with imaginary modes and those under 50 cm⁻¹ raised to that, which understates the entropy of what is loosely bound. They leave out the layer's own vibrations and the entropy of its arrangements.", "°C": [200, 300, 400], "forward": {"rev-vdW-DF2_zero_point_change_to_the_top_eV": -0.08, "rev-vdW-DF2_prefactor_over_the_top_at_300_°C_per_s": "4.4e+12", "log10_rate_constant_per_s": {"rev-vdW-DF2": [12.8, 12.8, 12.8], "r²SCAN+rVV10": [13.0, 13.1, 13.0], "optB88-vdW": [12.5, 12.5, 12.5], "RPBE": [12.5, 12.6, 12.6], "range": [0.5, 0.6, 0.5], "range_without_RPBE": [0.5, 0.6, 0.5]}}, "backward": {"rev-vdW-DF2_zero_point_change_to_the_top_eV": -0.07, "rev-vdW-DF2_prefactor_over_the_top_at_300_°C_per_s": "2.2e+13", "log10_rate_constant_per_s": {"rev-vdW-DF2": [2.6, 4.6, 6.0], "r²SCAN+rVV10": [1.7, 3.9, 5.4], "optB88-vdW": [2.8, 4.8, 6.1], "RPBE": [2.5, 4.5, 5.9], "range": [1.1, 0.9, 0.7], "range_without_RPBE": [1.1, 0.9, 0.7]}}, "from_the_gas": {"about": "Of an ideal gas that is trapped at every collision, and then either leaves or takes this step, on 15 sites a nm². It assumes a free way to where the path begins, which may be a ready hole in the layer, so the real chance may be orders of magnitude lower.", "collisions_per_site_and_s_at_10_Pa": [57000.0, 52000.0, 48000.0], "log10_chance_per_collision_if_the_way_in_is_free": {"rev-vdW-DF2": [-0.8, -0.9, -1.0], "r²SCAN+rVV10": [-0.1, -0.2, -0.3], "optB88-vdW": [-1.5, -1.5, -1.5], "RPBE": [-4.0, -3.6, -3.3], "range": [3.9, 3.4, 3.0], "range_without_RPBE": [1.4, 1.3, 1.2]}}}, "in_rev-vdW-DF2": {"apart": {"H2*": "H to 1 Mo (×2)", "H*": "H to 3 Mo"}, "along_the_path": {"before": {"eV_against_the_top_on_the_structures_mesh": -0.08, "parting_H1–H2_Å": 0.84, "bonded": "H to 1 Mo (×2)"}, "top": {"eV_against_the_top_on_the_structures_mesh": 0.0, "parting_H1–H2_Å": 1.1, "bonded": "H to 1 Mo (×2)"}, "after": {"eV_against_the_top_on_the_structures_mesh": -0.95, "parting_H1–H2_Å": 2.73, "bonded": "H to 3 Mo (×2)"}}, "at_the_top": {"bonds_to_the_slab_Å": {"H1–Mo(s)": [1.84], "H2–Mo(s)": [1.8]}, "bader_charge_e": -0.35, "bader_charges_e": {"H1": -0.17, "H2": -0.18}, "work_function_eV": {"the_layer_alone": 4.61, "with_it": 4.68}, "wavenumbers_cm-1": "816i 299 477 709 1528 1679", "to_the_nearest_spectators_Å": ["H1–Cl(l) 2.75", "H1–Cl(l) 2.87", "H2–Cl(l) 3.45"], "structure_Å": "H1 0.00 0.00 1.28; H2 -0.96 -0.39 1.67; Mo(s) -1.10 -0.44 -0.12; Cl(l) 1.40 -2.30 1.84; Cl(l) -0.52 2.76 1.86; Cl(l) -3.94 -2.12 1.86"}}, "notes": ["In RPBE the reactant lies above the free molecule at this structure, so barriers and rates from that state mean little there."], "doubts": ["Some of these results are doubtful; see the notes after them."], "notes_on_the_results": {"doubts": ["On PET-MAD 17 of 40 starts of H2* on the clean face broke up, so it may split as it lands. Its state is only the lowest that stayed whole."]}, "run_times": ["a search for a fragment's layers with the learned potential PET-MAD (80 atoms): 1,005 s on 16 vCPUs (AMD EPYC).", "anneals by molecular dynamics, and relaxations with a learned potential, and not DFT (70 atoms): 75 s on one shared H100.", "relaxations with a learned potential, and not DFT (70 atoms): 1 s on one shared H100.", "rev-vdW-DF2 relaxation of a slab in our DFT code, 5 runs (70 atoms): 36 to 59 s each on 16 vCPUs (AMD EPYC).", "rev-vdW-DF2 single point on a slab in our DFT code, with a search for lower electronic states, 3 runs (70 to 72 atoms): 20 to 239 s each on 16 vCPUs (AMD EPYC).", "a search for a fragment's poses with the learned potential PET-MAD (66 atoms): 113 s on 16 vCPUs (AMD EPYC).", "a search for a step's saddles with the learned potential PET-MAD, 2 runs (66 to 72 atoms): 154 to 545 s each on 16 vCPUs (AMD EPYC).", "a search for a fragment's poses among spectators with the learned potential PET-MAD (72 atoms): 174 s on 16 vCPUs (AMD EPYC).", "rev-vdW-DF2 search for a saddle and its ends in our DFT code, with the learned potential PET-MAD choosing the steps (72 atoms): 454 s on 16 vCPUs (AMD EPYC).", "r²SCAN+rVV10 single point on a slab in our DFT code, with a search for lower electronic states, 2 runs (70 to 72 atoms): 107 to 108 s each on 16 vCPUs (AMD EPYC).", "optB88-vdW single point on a slab in our DFT code, with a search for lower electronic states, 2 runs (70 to 72 atoms): 36 to 40 s each on 16 vCPUs (AMD EPYC).", "RPBE single point on a slab in our DFT code, with a search for lower electronic states, 2 runs (70 to 72 atoms): 29 to 30 s each on 16 vCPUs (AMD EPYC).", "rev-vdW-DF2 force constants of an adsorbate by finite differences in our DFT code (72 atoms): 112 s on 16 vCPUs (AMD EPYC)."]}